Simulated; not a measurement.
{"formula": "Sr4Ag2O", "space_group": "I4/mmm", "property": "orbital make-up of the electronic states", "method": {"name": "r²SCAN, with Löwdin's projections of the states", "program": "our DFT code", "known_error": "In our tests on 61 crystals, our DFT code and VASP agreed within 0.05 eV on a centre and 1 point on a share nine times in ten, but another choice of orbitals often changes a share by 10 to 60% of itself, and typically moves a centre by 0.1 eV, or by 0.3 for an early metal's d and 0.7 for a metal's p."}, "notes": ["Our DFT code projects the states on free atoms' orbitals, made orthogonal by Löwdin's method, and our own script averages over energy, so counts and shares are approximate.", "A shell's centre is the mean energy of the middle 80% of its filled states, over all its element's atoms, and its marks are the means around their 10% and 90% points. Its count includes its share of the bonds, so a formally empty shell has one too.", "What a shell has below the lowest energy that is counted, as in the 2s bands of N, O and F, is left out, so its count can be short.", "Energies are from the Fermi level, and states are counted down to −12 eV. A shell may have gaps between its marks, so its centre is a mean and needn't be a level. Weight in a distant band can pull a mark far out, and the centre too.", "Densities of states are of both spins, and are converged to about 5%, except beside narrow peaks and in dips. Those at the Fermi level are averaged over about 0.1 eV, so beside a steep edge they take in its tail.", "The rest of the states lies in shells that aren't named, such as most elements' outer s, or in no orbital, as between the atoms. Most metals' empty p shells aren't projected on, so their neighbours' counts and shares take in part of that weight.", "The empty d shell of Sr is projected on for the shares, and not for the counts.", "The d shell of Sr is wide enough to take in part of the neighbours' states, so its weight at the Fermi level can be too high."], "values": {"filled_shells": {"Ag 4d": {"electrons_per_atom": 9.9, "centre_eV": -5.09, "lower_mark_eV": -5.2, "upper_mark_eV": -5.0}, "O 2p": {"electrons_per_atom": 5.4, "centre_eV": -4.13, "lower_mark_eV": -4.7, "upper_mark_eV": -3.4}}, "states_at_the_fermi_level_per_eV_per_atom": 0.35, "mean_states_per_eV_per_atom_in_ranges_from_the_fermi_level": {"−1.5 to 0 eV": 0.37, "−0.3 to 0 eV": 0.31, "0 to 0.3 eV": 0.58, "0 to 1.5 eV": 0.7}, "shares_at_the_fermi_level_percent": {"Sr 4d": 64, "O 2p": 1, "Ag 4d": 1, "the rest": 33}, "states_at_the_fermi_level_per_eV_per_atom_of_its_element": {"Sr 4d": 0.39, "Ag 4d": 0.015, "O 2p": 0.034}}, "structure": {"cell": {"a": 4.996, "c": 16.751}, "sites": [["Sr", "4c", 0, 0.5, 0], ["Sr", "4e", 0, 0, 0.1738], ["Ag", "4e", 0, 0, 0.3659], ["O", "2a", 0, 0, 0]], "relaxed_in": "r²SCAN", "starting_structure": "a calculated one from the Alexandria database"}, "ground_state": {"method": "r²SCAN", "program": "our DFT code", "energy_above_hull_meV_per_atom": 80, "magnetic_order": "none"}, "notes_on_the_results": {"notes": ["Within 1.5 eV of the Fermi level the density of states, per eV and atom and averaged over about 0.1 eV, is highest (1.15) at +0.70 eV. It stays above half of that from +0.18 to +0.88 eV. Within 1.5 eV of the Fermi level it is lowest (0.13) at the lower end of that range."]}, "run_times": {"this_property": ["Our DFT code, r²SCAN single point with density of states, 2 runs (7 atoms, 8×8×8 k-mesh, 14×14×14 k-mesh for the density of states): 14 to 26 s each on 16 vCPUs.", "Of these, the runs added for the analysis of the shells (methods run: r²SCAN) used 3.7 vCPU-minutes.", "Of these, the runs added for the analysis of the Fermi level (methods run: r²SCAN) used 6.9 vCPU-minutes.", "A calculation may also rest on runs that weren't added for it."]}}